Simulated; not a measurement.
{"formula": "GeO2", "space_group": "Pbcn", "property": "surface energy and band edges", "of": {"face": "(0 1 0)", "termination": "2 O, with Ge at 0.24 Å beneath it as cut"}, "method": {"name": "r²SCAN on a slab, with HSE06 for the band edges that are marked so", "program": "dft", "known_error": "In our tests on ten faces, ionisation energies were on average 0.4 eV off in HSE06 and 0.8 in r²SCAN, and up to 1.1 and 1.7 too low (MgO), and seven faces' affinities 0.3 and 0.4 eV off on average, and up to 0.9 and 1.2; the surface energy is untested."}, "notes": ["The band edges are the crystal's own, and leave out the face's states in the gap.", "The cut breaks 19.5 Ge–O (1.94 Å) bonds per nm², for the two new faces together.", "The slab is bare and stoichiometric. A learned potential (PET-OMat) chose its cut and starting positions, from which r²SCAN relaxed it, with its middle held. A reconstruction may have been missed.", "The remaining notes are on the crystal's structure and ground state.", "The gap in r²SCAN is typically 20 to 30% too narrow, by our tests."], "structure": {"cell": {"a": 4.31, "b": 5.326, "c": 4.771}, "sites": [["Ge", "4c", 0, 0.1578, 0.25], ["O", "8d", 0.2319, 0.1133, 0.5794]], "relaxed_in": "r²SCAN", "starting_structure": "a calculated one from the Materials Project", "slab": {"atoms": 36, "thickness_A": 16.0, "surface_cell": {"a": 4.31, "b": 4.77, "gamma": 90.0}}}, "values": {"surface_energy_J_per_m2": 1.57, "ionisation_energy_eV": 8.27, "electron_affinity_eV": 5.46, "ionisation_energy_hse06_eV": 9.1, "electron_affinity_hse06_eV": 5.11, "gap_at_face_eV": 2.33, "filled_surface_states_above_valence_top_eV": 0.21, "empty_surface_states_below_conduction_bottom_eV": 0.28, "tensile_surface_stress_averaged_over_directions_N_per_m": 3.9, "outer_atoms_move_out_from_slab_middle_A": {"O": 0.1}}, "ground_state": {"method": "r²SCAN", "program": "dft", "energy_above_hull_meV_per_atom": 36, "magnetic_order": "none"}, "notes_on_the_results": {"notes": ["The remaining notes are on the crystal's structure and ground state.", "The crystal lies 36 meV per atom above another structure of this formula, one from the Materials Project in space group P4_2/mnm."]}, "run_times": {"this_property": ["The learned potential PET-OMat, first guess at the structure, which DFT may not use (12 atoms): 8 s on 4 vCPUs (Intel Xeon).", "The learned potential PET-OMat, screening and relaxations of candidate slabs, 3 runs (at most 128 atoms): from 37 s (1 face) to 5.8 min (14 faces) on 16 vCPUs, summing to 7.6 min.", "r²SCAN relaxation in a fixed cell, 6 runs (cell with vacuum): from 9 s (24 atoms, 16 k-points, 5 steps) to 45 s (60 atoms, 8 k-points, 5 steps) on 16 vCPUs, summing to 2.3 min.", "r²SCAN single point, 4 runs (cell with vacuum): from 13 s (60 atoms, 20 k-points) to 25 s (96 atoms, 10 k-points) on 16 vCPUs (AMD EPYC), summing to 65 s.", "r²SCAN single point, 8 runs: from 4 s (12 atoms, 110 k-points) to 32 s (60 atoms, 6 k-points, cell with vacuum) on 4 vCPUs (AMD EPYC), summing to 95 s.", "r²SCAN single point with band energies, 3 runs (cell with vacuum): from 22 s (36 atoms, 25 k-points, bands at 46 k-points) to 57 s (96 atoms, 10 k-points, bands at 21 k-points) on 16 vCPUs (AMD EPYC), summing to 1.9 min.", "r²SCAN single point with band energies, 2 runs (12 atoms, bands at 1 k-point): 5 s (108 k-points) and 5 s (64 k-points) on 4 vCPUs (AMD EPYC).", "HSE06 single point (12 atoms, 108 k-points): 11 s on 16 vCPUs (AMD EPYC).", "HSE06 single point, 3 runs (cell with vacuum): from 36 s (24 atoms, 9 k-points) to 9.2 min (60 atoms, 6 k-points) on 16 vCPUs (AMD EPYC), summing to 11 min.", "Together these used 6.6 vCPU-hours.", "These runs were for 3 cuts of its faces together."]}}